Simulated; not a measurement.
{"formula": "C12H8CuI2N2O4", "space_group": "P2_1/c", "property": "effective masses", "method": {"name": "r²SCAN+rVV10 without spin–orbit coupling or phonons, as the bare bands' conductivity masses, averaged over each edge's carriers at 300 K", "program": "The DFT code and BoltzTraP2 26.3.1"}, "notes": ["The layers lie in the bc plane.", "A carrier's mass is the harmonic mean over directions.", "The distance to the next band is the least at one k-point, among the states within 0.1 eV of the edge.", "The moments are held in their order, which a real crystal may have lost at 300 K. Another order, even of nearly the same energy, can halve or double a heavy mass.", "Values are capped at 50 mₑ. A heavier mass is only rough, and the interpolation's noise can make it far too light.", "Coordinates of k are in the reciprocal axes of the conventional cell.", "The remaining notes are on the crystal's structure and ground state.", "r²SCAN binds monovalent Cu in oxides too weakly against divalent Cu and the metal, by about 0.1 eV for each Cu atom in our test against measurement. So it makes Cu₂O unstable against CuO and Cu, though the real one is stable. r²SCAN binds monovalent Cu in halides too weakly against divalent Cu and the metal, by 0.3 to 0.5 eV for each Cu atom in our tests against measurement. So it makes the real CuCl, CuBr and CuI unstable, and halides with less Cu too stable.", "Without a U, the gap in r²SCAN+rVV10 of a compound with moments on an open d shell can be several times too narrow.", "r²SCAN+rVV10 can choose the wrong magnetic order, or give one to a crystal that really has none."], "caution": "Some of these results are doubtful; see the notes after them.", "values": {"electron_mass_mₑ": 49, "electron_masses_by_direction_mₑ": {"at 16° from the normal to the bc plane": 23, "at 16° from c": "over 50", "along b": "over 50"}, "electron_mass_within_layers_mₑ": "over 50", "electron_density_of_states_mass_mₑ": 12, "effective_density_of_conduction_states_at_300_K_per_cm3": 1.1e+21, "conduction_bottom_at": "zone-boundary point k = (0.5, 0.5, −0.5)", "distance_to_the_next_conduction_band_of_its_spin_eV": 0.28, "hole_mass_mₑ": 26, "hole_masses_by_direction_mₑ": {"at 3° from the normal to the bc plane": 12, "at 3° from c": 36, "along b": "over 50"}, "hole_mass_within_layers_mₑ": "over 50", "hole_density_of_states_mass_mₑ": 9.6, "effective_density_of_valence_states_at_300_K_per_cm3": 7.5e+20, "valence_top_at": "Γ", "distance_to_the_next_valence_band_of_its_spin_eV": 0.38}, "structure": {"cell": {"a": 5.562, "b": 12.616, "c": 11.995, "beta": 115.76}, "sites": [["N", "4e", 0.0526, 0.0949, 0.8828], ["H", "4e", 0.3171, 0.7309, 0.8753], ["H", "4e", 0.3458, 0.5863, 0.7399], ["H", "4e", 0.4567, 0.1111, 0.9956], ["H", "4e", 0.5202, 0.2533, 0.8674], ["Cu", "2a", 0, 0, 0], ["C", "4e", 0.1046, 0.246, 0.2364], ["C", "4e", 0.1281, 0.1552, 0.1612], ["C", "4e", 0.1412, 0.7056, 0.7949], ["C", "4e", 0.1589, 0.6261, 0.7196], ["C", "4e", 0.2916, 0.1389, 0.9119], ["C", "4e", 0.3252, 0.2184, 0.8405], ["O", "4e", 0.0901, 0.6249, 0.4276], ["O", "4e", 0.3484, 0.113, 0.186], ["I", "4e", 0.2013, 0.5439, 0.1007]], "relaxed_in": "r²SCAN+rVV10", "starting_structure": "a measured one from the Crystallography Open Database"}, "ground_state": {"method": "r²SCAN+rVV10", "program": "dft", "energy_above_hull_meV_per_atom": 254, "magnetic_order": "antiferromagnetic", "kind_of_order_is_decided_in_this_method": false}, "notes_on_the_results": {"notes": ["Electrons, whose edge lies at the zone-boundary point k = (0.5, 0.5, −0.5): 22.7 mₑ at 16° from the normal to the bc plane, 61 at 16° from c and 2700 along b, with a harmonic mean of 49.3. Within the layers the mass runs from 54 mₑ along c to 2700 along b, with a harmonic mean of 110. Their density-of-states mass, with all bands and valleys, is 12.3 mₑ. At the edge's own wavevector, the next band of its spin lies 0.42 eV higher. Among the states within 0.1 eV of the edge, that vertical distance falls to about 0.28 eV.", "Holes, whose edge lies at Γ: 11.5 mₑ at 3° from the normal to the bc plane, 36.1 at 3° from c and 370 along b, with a harmonic mean of 25.6. Within the layers the mass runs from 35.9 mₑ along c to 370 along b, with a harmonic mean of 65, or 41.8 with the heavier counted as 50. Their density-of-states mass, with all bands and valleys, is 9.60 mₑ. At the edge's own wavevector, the next band of its spin lies 0.47 eV lower. Among the states within 0.1 eV of the edge, that vertical distance falls to about 0.38 eV.", "HSE06 puts the conduction bottom at Γ, so the electrons' masses may differ from these.", "HSE06 puts the valence top at zone-boundary point k = (0.5, 0.5, 0), so the holes' masses may differ from these.", "The gap of these bands, 1.77 eV, is well under HSE06's, 3.36, but HSE06 can overstate the gaps of such compounds, so either may be the nearer.", "The remaining notes are on the crystal's structure and ground state.", "The magnetic order is undecided, since the lowest states are too close to rank with confidence."], "on_the_method": {"known_error": "We have no test on magnets or on bands as narrow as its electrons' and holes', whose masses depend strongly on the functional, and whose real carriers often hop as small polarons."}}, "run_times": {"this_property": ["r²SCAN+rVV10 single point with band energies, 4 runs (58 atoms, 63 k-points, spin-polarised): from 84 s (bands at 38 k-points) to 5.2 min (bands at 320 k-points) on 16 vCPUs, summing to 12 min.", "BoltzTraP2, band interpolation and Boltzmann transport (58 atoms, 14 bands, 73 irreducible k-points): 3 s on 4 vCPUs (Intel Xeon).", "Together these used 3.3 vCPU-hours."]}}